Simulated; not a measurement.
{"what": "the Cl 2p, Si 2p and O 1s XPS lines at a defect", "defect": "a dangling bond on Si, backed by two Ge and one Si", "passivant": "Cl", "place": "0.6 Å into the Si₀.₇₅Ge₀.₂₅ from interface 4, the lower (001) face of Si₀.₇₅Ge₀.₂₅ under SiO₂", "stack": "HfO₂/SiO₂ on Si₀.₇₅Ge₀.₂₅(001)", "series": ["XPS lines: one dangling bond's passivants (at H116, a dangling bond on Si, backed by two Ge and one Si) in a stack of HfO₂/SiO₂ on Si₀.₇₅Ge₀.₂₅(001), by the passivant", "XPS lines: Cl on the dangling bonds in a stack of HfO₂/SiO₂ on Si₀.₇₅Ge₀.₂₅(001)"], "model": "The clean cell has 289 atoms and is 10.9 × 10.9 Å in the plane. It repeats 16 Å of Si₀.₇₅Ge₀.₂₅, 6 Å of amorphous SiO₂, 10 Å of amorphous HfO₂ and 6 Å of amorphous SiO₂, with no vacuum. The cell is a periodic stack of 16 Å of Si₀.₇₅Ge₀.₂₅(001), at Si's r²SCAN lattice in the plane, and 10 Å of amorphous HfO₂, of about 9.5 g/cm³, with 6 Å of amorphous SiO₂ between them on each side. The alloy is ordered, and its outermost plane on each face is all Si. The channel's two faces have 24 Si–O and 4 Si–H bonds, and 2 Si–Si between their own atoms. The film has just enough oxygen to close every shell. The learned potentials NEP89 and PET-MAD melted the film and cooled it over about 160 ps, with restraints that kept the faces' chosen bonds, the layers and a small dipole, and kept it from crystallising. It was chosen from several such quenches for a clean gap and a weak field in the channel, in r²SCAN, as HfO₂/SiO₂ on Si(001), whose elements were then changed. r²SCAN made and undid 12 defects in it, to let it settle, and relaxed its atoms and its period. A real interface has many local structures, and this is only one model.", "method": "XPS binding energies by ΔSCF in VASP 6.6.1, with plane waves to 420 eV and PAW potentials, in the screened hybrid HSE06, the meta-GGA r²SCAN and the GGA PBEsol, each self-consistent. A binding energy is the total energy with one core electron taken from one atom, less the ground state's, with the atoms held. The valence electrons relax about the hole. The hole is spherical and has no spin, and the other core electrons are frozen, so there are no multiplets, spin–orbit splittings, satellites or widths. The structures were relaxed beforehand in our DFT code's HSE06. The runs have the one k-point (¼, ¼, ¼). The electron leaves the cell, and the hole's periodic images are removed by this study's own solution of Komsa and Pasquarello's model, with the layers' calculated optical permittivities. That leaves a lone hole at its nearest interface, with the thick layer on each side going on for ever, and with any layer of under 8.5 Å between them as it is. No layer has free carriers. The defect has the lowest form that a search found near its site, from starts that were built by rule or proposed by learned potentials. It's named as it was built, and its bonds show what it became. Only a few of the added and near atoms have a hole. Most near ones were picked for a bond to an added atom or for the largest change of their potential in our DFT code, so they aren't typical. Each charge has the spin that a search for lower electronic states found in our DFT code, and keeps it with the hole. Of the charges that stayed at the defect, those given are up to three that HSE06 has lowest as the Fermi level crosses the gap of Si₀.₇₅Ge₀.₂₅, with the one at its top, and the neutral one of a bare O vacancy. None under −4 was tried, and those over +4 only for some impurities and added protons. The defect's own images are removed by that model too, with static permittivities, and its cell is lined up with the clean stack at the far atoms. The PAW files are Cl_GW, Ge_d_GW, H, Hf_sv_GW, O and Si_GW. VASP's warning from BRMIX comes once, as a charged cell's run starts from neutral atoms' densities, and is harmless there. Where mixing didn't settle, a run went on by direct minimisation, and any error from FEXCP is that first try's.", "known_errors": "Against measurements, this study's HSE06 values (r²SCAN's at metals) were off on average by 0.32 eV (28.4%) in 55 shifts of atoms at interfaces or defects (with the right sign in 50 of the 51 of 0.3 eV or more), 0.33 eV (12.1%) in 16 shifts between layers (with the right sign in 16 of the 16 of 0.3 eV or more) and 0.42 eV (42% of a typical shift of 1 eV) in 38 lines counted from another element's or from a metal's Fermi level. Our marks are 25% with nine right signs in ten for each of the first two groups, and 0.5 eV for the third. By those, the first misses. Without GeO₂'s values, whose miss led us to change Ge's PAW file, the first group was 0.29 eV (26.6%) off, and the first misses. 49 more measured values have no calculated one. A measured peak's assignment to a bonding is itself often inferred, and some were measured on another shell, as Ga's and Ge's 3d. Of the shifts in the first two groups, Si's 36 were 0.20 eV (10.8%) off; O's 12 were 0.50 eV (32.1%) off. As a test of the frozen core, HSE06's shifts between gas molecules were set against all-electron ΔSCF in PySCF: Cl 2p was, on average over 2 shifts, 0.04 eV (4%) too large; Si 2p was, on average over 5 shifts, 0.26 eV (12%) too large; O 1s was, on average over 15 shifts, 0.02 eV (1%) off. In r²SCAN, a cell of twice the area moved six shifts in three clean stacks by up to 0.04 eV (4% of a shift of 1 eV), and a 4 × 4 mesh of k-points by up to 0.01. A shift between two layers includes this model's interface dipole. Its error can only be judged from the band offsets, which have the functional's own error too. In our DFT code's HSE06 its barrier for holes from amorphous HfO₂ into amorphous SiO₂, as a mean over its interfaces, is 0.54 eV (53%) under the median of 2 laboratories' measurements. Over this study's defects the size checks average 0.02, 0.03 and 0.07 eV at charges 0, ±1 and ±2 (about 9, 3 and 6% of the initial-state changes), though far-reaching forms have none. At ±3 and ±4, where few have one, the correction for the defect's images averages 0.4 eV (25%). No higher charge has one, so those are the least sure. ", "notes": ["A hole and its periodic images can pull an empty level under the filled ones, and the lowest state then has electrons in that level, which sudden photoemission need not put there. Where that happened or was likely, or the run didn't settle, the value is instead that of the state which direct minimisation reaches from the ground state's orbitals, with no empty bands, of which VASP warns. That is so in r²SCAN and PBEsol for O212 in the clean stack, O247 in the clean stack and O142 in the clean stack."], "conventions": "A shift is positive where the binding energy is higher, and counts from a layer's mean line in the clean stack: Si 2p from that of the Si₀.₇₅Ge₀.₂₅ and O 1s from that of the amorphous SiO₂ between interfaces 1 and 2. A mean line is that of the layer's regular inner atoms, with their mean initial state and the mean screening of up to three of them. A shift's initial-state part is that of the core's Kohn–Sham level in the ground state, and its final-state part is the rest, which comes from how the hole is screened. Each binding energy is calculated as a difference from the same line in a gas, and put on an absolute scale by the measured Cl 2p₃/₂ at 207.22 eV in HCl (as given in Jolly, Lawrence Berkeley Laboratory report LBL-2565, 1974, on an old scale that is probably about 0.2 eV low), Si 2p at 107.3 eV in SiH₄ (as given in Ozaki, arXiv:1607.05544, 2016) and O 1s at 539.9 eV in H₂O (as given in Huang, J. Chem. Theory Comput., 20, 7990, 2024). A shift uses no measured value. The valence edge of Si₀.₇₅Ge₀.₂₅ is its bulk's, at the layer's middle in the clean stack, in each functional's own bands, and a crystal's includes spin–orbit coupling. Its distance from this cell's last filled level is our DFT code's, with r²SCAN's for PBEsol. A measurement from the Fermi level is higher by that level's height over the edge. An IAO charge is an atom's charge in our DFT code's intrinsic atomic orbitals, in HSE06, without the hole. Atoms keep their numbers in the clean stack. A depth counts from the plane that divides two layers, which an interface's own atoms can lie on either side of. Interface 1 is the upper (001) face of Si₀.₇₅Ge₀.₂₅ under SiO₂. Interface 2 is the first interface of SiO₂ with HfO₂. Interface 3 is the second interface of SiO₂ with HfO₂. Interface 4 is the lower (001) face of Si₀.₇₅Ge₀.₂₅ under SiO₂. Added atoms follow the last. A change is an atom's binding energy with the defect, less its own in the clean stack. Places in Å count from the defect's centre, with z across the layers.", "mean_lines_of_the_clean_stack": [{"line": "Si 2p", "layer": "Si₀.₇₅Ge₀.₂₅", "inner_atoms": 48, "of_which_a_hole_counts_in_the_mean": 1, "shift_eV": "the zero", "Si 2p binding energy from the valence edge of Si₀.₇₅Ge₀.₂₅, eV": {"HSE06": 99.41, "r²SCAN": 99.54, "PBEsol": 99.83}, "standard_deviation_of_their_initial_state_shifts_in_PBEsol_eV": 0.08, "slope_of_the_layer's_initial_state_shifts_along_z_in_PBEsol_eV_per_nm": 0.04, "part of the line that is screening by the other layers, in the continuum model, eV": 0.02}, {"line": "Si 2p", "layer": "amorphous SiO₂ between interfaces 1 and 2", "inner_atoms": 9, "of_which_a_hole_counts_in_the_mean": 3, "shift_eV": {"HSE06": 3.74, "r²SCAN": 3.82, "PBEsol": 3.44}, "Si 2p binding energy from the valence edge of Si₀.₇₅Ge₀.₂₅, eV": {"HSE06": 103.14, "r²SCAN": 103.36, "PBEsol": 103.27}, "standard_deviation_of_their_initial_state_shifts_in_PBEsol_eV": 0.21, "slope_of_the_layer's_initial_state_shifts_along_z_in_PBEsol_eV_per_nm": -0.34, "part of the line that is screening by the other layers, in the continuum model, eV": -0.55}, {"line": "O 1s", "layer": "amorphous SiO₂ between interfaces 1 and 2", "inner_atoms": 14, "of_which_a_hole_counts_in_the_mean": 3, "shift_eV": "the zero", "O 1s binding energy from the valence edge of Si₀.₇₅Ge₀.₂₅, eV": {"HSE06": 532.23, "r²SCAN": 532.53, "PBEsol": 532.67}, "standard_deviation_of_their_initial_state_shifts_in_PBEsol_eV": 0.16, "slope_of_the_layer's_initial_state_shifts_along_z_in_PBEsol_eV_per_nm": -0.34, "part of the line that is screening by the other layers, in the continuum model, eV": -0.55}, {"line": "O 1s", "layer": "amorphous HfO₂", "inner_atoms": 27, "of_which_a_hole_counts_in_the_mean": 3, "shift_eV": {"HSE06": -1.34, "r²SCAN": -1.39, "PBEsol": -1.31}, "O 1s binding energy from the valence edge of Si₀.₇₅Ge₀.₂₅, eV": {"HSE06": 530.89, "r²SCAN": 531.14, "PBEsol": 531.36}, "standard_deviation_of_their_initial_state_shifts_in_PBEsol_eV": 0.23, "slope_of_the_layer's_initial_state_shifts_along_z_in_PBEsol_eV_per_nm": 0.02, "part of the line that is screening by the other layers, in the continuum model, eV": 0.01}, {"line": "Si 2p", "layer": "amorphous SiO₂ between interfaces 3 and 4", "inner_atoms": 8, "of_which_a_hole_counts_in_the_mean": 3, "shift_eV": {"HSE06": 3.93, "r²SCAN": 4.02, "PBEsol": 3.61}, "Si 2p binding energy from the valence edge of Si₀.₇₅Ge₀.₂₅, eV": {"HSE06": 103.34, "r²SCAN": 103.55, "PBEsol": 103.44}, "standard_deviation_of_their_initial_state_shifts_in_PBEsol_eV": 0.53, "slope_of_the_layer's_initial_state_shifts_along_z_in_PBEsol_eV_per_nm": -0.11, "part of the line that is screening by the other layers, in the continuum model, eV": -0.56}, {"line": "O 1s", "layer": "amorphous SiO₂ between interfaces 3 and 4", "inner_atoms": 16, "of_which_a_hole_counts_in_the_mean": 3, "shift_eV": {"HSE06": 0.05, "r²SCAN": 0.04, "PBEsol": 0.03}, "O 1s binding energy from the valence edge of Si₀.₇₅Ge₀.₂₅, eV": {"HSE06": 532.28, "r²SCAN": 532.57, "PBEsol": 532.7}, "standard_deviation_of_their_initial_state_shifts_in_PBEsol_eV": 0.33, "slope_of_the_layer's_initial_state_shifts_along_z_in_PBEsol_eV_per_nm": -0.11, "part of the line that is screening by the other layers, in the continuum model, eV": -0.55}], "the_same_atoms_in_the_clean_stack": [{"atom": "Si6", "place": "0.6 Å into the Si₀.₇₅Ge₀.₂₅ from interface 4", "bonds_angstrom": {"H116": 1.474, "Ge16": 2.358, "Ge9": 2.362, "Si5": 2.405}, "iao_charge": 0.11, "Si 2p shift, eV": {"HSE06": 0.0, "r²SCAN": 0.02, "PBEsol": -0.03}, "parts_of_PBEsol's_shift_eV": {"initial_state": -0.21, "final_state": 0.18}}, {"atom": "O115", "place": "0.8 Å into the amorphous SiO₂ from interface 4", "bonds_angstrom": {"Si185": 1.605, "Si5": 1.643}, "bond_angles_degrees": [140], "iao_charge": -0.9, "O 1s shift, eV": {"HSE06": -0.73, "r²SCAN": -0.74, "PBEsol": -0.71}, "parts_of_PBEsol's_shift_eV": {"initial_state": -0.1, "final_state": -0.61}}], "with_the_defect": [{"charge": "0", "net_spin_moment_mu_B": 0, "Fermi levels at which our DFT code's HSE06 has it lowest of the charges that stayed at the defect, in eV over the valence edge of Si₀.₇₅Ge₀.₂₅ where that layer comes nearest, in a gap of 0.91 eV": [0.0, 0.91], "place": "0.1 Å into the Si₀.₇₅Ge₀.₂₅ from interface 4", "new_bonds_angstrom": {"Si6–Cl290": 2.08}, "atoms_with_a_hole": [{"atom": "Cl290", "which": "added", "place": "0.5 Å into the amorphous SiO₂ from interface 4", "bonds_angstrom": {"Si6": 2.082}, "iao_charge": -0.26, "Cl 2p₃/₂ binding energy from the valence edge of Si₀.₇₅Ge₀.₂₅, eV": {"HSE06": 198.59, "r²SCAN": 198.86, "PBEsol": 198.97}}, {"atom": "Si6", "which": "bonded to the added Cl", "place": "0.8 Å into the Si₀.₇₅Ge₀.₂₅ from interface 4", "bonds_angstrom": {"Cl290": 2.082, "Ge16": 2.336, "Ge9": 2.338, "Si5": 2.457}, "iao_charge": 0.29, "Si 2p shift, eV": {"HSE06": 0.76, "r²SCAN": 0.76, "PBEsol": 0.69}, "parts_of_PBEsol's_shift_eV": {"initial_state": 0.52, "final_state": 0.17}, "change_eV": {"HSE06": 0.76, "r²SCAN": 0.74, "PBEsol": 0.72}, "parts_of_PBEsol's_change_eV": {"initial_state": 0.73, "final_state": -0.01}}, {"atom": "O115", "which": "4.1 Å from the defect's centre", "place": "0.8 Å into the amorphous SiO₂ from interface 4", "bonds_angstrom": {"Si185": 1.607, "Si5": 1.638}, "bond_angles_degrees": [141], "iao_charge": -0.9, "O 1s shift, eV": {"HSE06": -0.63, "r²SCAN": -0.65, "PBEsol": -0.63}, "parts_of_PBEsol's_shift_eV": {"initial_state": -0.01, "final_state": -0.62}, "change_eV": {"HSE06": 0.1, "r²SCAN": 0.09, "PBEsol": 0.08}, "parts_of_PBEsol's_change_eV": {"initial_state": 0.1, "final_state": -0.02}}], "near_atoms_angstrom": {"Cl290": [0.58, 0.54, -0.68], "Si6": [-0.58, -0.54, 0.68], "Ge9": [1.19, -1.49, 1.87], "Ge16": [-1.53, 1.24, 1.85], "Si5": [-2.24, -2.33, 0.46], "O276": [0.64, -1.01, -3.09], "O213": [-1.23, 1.09, -2.9], "O111": [1.88, -2.53, -1.13], "Si131": [-0.87, -0.4, -3.38], "Si243": [1.99, -1.88, -2.61], "O113": [3.01, 2.14, -1.16], "O180": [1.05, 3.22, -2.3], "O115": [-2.7, -2.98, -0.97], "Si3": [3.13, 2.91, 0.27], "Si21": [-2.91, -0.11, 3.18], "Si22": [-0.03, -2.94, 3.23], "Si203": [2.55, 2.69, -2.61], "Si13": [-4.1, -1.4, 1.6], "O157": [2.51, 1.43, -3.62]}, "PBEsol's initial-state changes of the near atoms' lines, with no hole, eV": {"Si6 2p": 0.73, "Ge9 2p": -0.02, "Ge16 2p": -0.03, "Si5 2p": 0.2, "O276 1s": -0.05, "O213 1s": -0.07, "O111 1s": 0.04, "Si131 2p": 0.03, "Si243 2p": 0.06, "O113 1s": -0.06, "O180 1s": 0.02, "O115 1s": 0.1, "Si3 2p": 0.02, "Si21 2p": 0.01, "Si22 2p": 0.0, "Si203 2p": -0.02, "Si13 2p": 0.09, "O157 1s": 0.0}}], "agreement_of_the_functionals_on_the_changes": {"margin": 0.1, "all methods": {"on_each_atom's_sign": {"agree": 1, "disagree": 0, "too_close_to_tell": 1}, "on_each_pair's_order": {"agree": 1, "disagree": 0}}, "r²SCAN against HSE06": {"on_each_atom's_sign": {"agree": 1, "disagree": 0, "too_close_to_tell": 1}, "on_each_pair's_order": {"agree": 1, "disagree": 0}, "mean_difference": -0.015, "mean_absolute_difference_as_percent_of_the_mean_size": 3.5, "mean_absolute_difference_in_changes_between_atoms_as_percent_of_their_mean_size": 1.5}, "PBEsol against HSE06": {"on_each_atom's_sign": {"agree": 1, "disagree": 0, "too_close_to_tell": 1}, "on_each_pair's_order": {"agree": 1, "disagree": 0}, "mean_difference": -0.03, "mean_absolute_difference_as_percent_of_the_mean_size": 7.0, "mean_absolute_difference_in_changes_between_atoms_as_percent_of_their_mean_size": 3.0}}, "median minutes for one hole on 32 CPUs, with each functional starting from the last one's orbitals": {"PBEsol": 14.1, "r²SCAN": 11.9, "HSE06": 77.1}, "run_times": ["single points of the ground state in VASP, in PBEsol, then r²SCAN, then HSE06, 2 runs (289 atoms): 5,301 to 6,377 s each on 32 vCPUs (AMD EPYC).", "single points with a core hole in VASP, in PBEsol, then r²SCAN, then HSE06, 21 runs (289 atoms): 3,771 to 10,759 s each on 32 vCPUs (AMD EPYC, Intel Xeon).", "single points with a core hole and no empty bands in VASP, from PBEsol's ground state, in PBEsol, then r²SCAN, 3 runs (289 atoms): 1,570 to 3,064 s each on 32 vCPUs (AMD EPYC, Intel Xeon)."]}